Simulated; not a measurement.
{"formula": "La3NpO6Cl3", "space_group": "P6_3/m", "property": "magnetic ground state among collinear orders", "method": {"name": "r²SCAN", "program": "dft", "known_error": "On compounds of Ce, Yb and the actinides in our tests, it told rightly whether a magnet has a net moment or is an antiferromagnet in 29 of 41, and gave moments to 30 of 43 that have no magnetic order."}, "notes": ["The moments are spins alone, and a site's is that within a sphere whose radius is about 0.4 of its atom's shortest bond.", "The values with spin–orbit coupling rest on a further run, with no atom moved and the spins started along c. All the others leave it out. A small change in an actinide's spin doesn't show that the coupling matters little.", "A partly filled 5f shell has several states in r²SCAN, and a calculation can end in one that is up to 0.1 eV per atom above the lowest, with another gap and another ranking of the magnetic orders.", "The moments on neptunium are the spins alone, without the orbital moment, which opposes the spin and is usually as large or larger. The real moments on neptunium, and their order, may be quite different, or they may vanish.", "r²SCAN puts the filled 5f levels of neptunium too high and the empty ones too low, so the real gap may be much wider than r²SCAN's, as it was by 1.5 to 2 eV in our tests of three dioxides."], "caution": "Some of these results are doubtful; see the notes after them.", "structure": {"cell": {"a": 9.546, "c": 5.602}, "sites": [["La", "6h", 0.4036, 0.0899, 0.25], ["Np", "2c", "1/3", "2/3", 0.25], ["O", "12i", 0.1547, 0.5196, 0.0089], ["Cl", "6h", 0.0542, 0.809, 0.25]], "relaxed_in": "r²SCAN", "starting_structure": "a guess, made by putting other elements into another crystal's structure, and relaxing or resizing it with learned potentials"}, "values": {"magnetic_order": "antiferromagnetic", "kind_of_order_is_decided_in_this_method": false, "net_moment_μB_per_formula_unit": 0.0, "site_moments_μB": {"Np": [0.98, -0.98], "O": [0.04, -0.04]}, "with_spin_orbit": {"sizes_of_spin_moments_μB": {"Np": 0.95}}, "without_it_on_the_same_k_points": {"sizes_of_spin_moments_μB": {"Np": 0.98}}, "list_of_orders": [{"order": "the ground state's order (spins opposed in none of the Np–Np pairs at 5.60 Å and all at 6.18 Å)", "energy_meV_per_magnetic_atom": -147}, {"order": "spins opposed in all of the Np–Np pairs at 5.60 Å and half at 6.18 Å", "energy_meV_per_magnetic_atom": -146}, {"order": "spins opposed in none of the Np–Np pairs at 5.60 Å and 2/3 at 6.18 Å", "energy_meV_per_magnetic_atom": -0.1}, {"order": "spins opposed in none of the Np–Np pairs at 5.60 Å and 1/3 at 6.18 Å", "energy_meV_per_magnetic_atom": -0.1}, {"order": "parallel spins", "energy_meV_per_magnetic_atom": 0}]}, "ground_state": {"method": "r²SCAN", "program": "dft", "energy_above_hull_meV_per_atom": 0}, "notes_on_the_results": {"notes": ["By their coarse meshes of k-points, the list's energies can be several meV off.", "The magnetic order is undecided, since the lowest states are too close to rank with confidence. One of them has a net moment of 1.0 μB per formula unit, and the values are for another. Spins are parallel out to 5.60 Å, and opposed in all of the Np–Np pairs at 6.18 Å. The spins form alternating (001) layers, 2.8 Å apart.", "This is the lowest state found from six collinear starts. The list's distances and energies, per Np, are from rougher runs with fewer k-points, on the structure relaxed from parallel spins. With the full k-points, and relaxed only where that promised a gain, this state lies 0.1 meV per Np below parallel spins. Relaxing this order promised next to no gain, so its structure is the one to which the parallel start relaxed. The list leaves out the state without moments, which lies at +470.", "The list's differences are far larger than the final runs', so its states probably have other fillings of the orbitals, and those differences aren't couplings of the spins."]}}